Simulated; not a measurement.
{"formula": "BaCe2ZnS5", "space_group": "I4/mcm", "property": "infrared spectrum", "method": {"name": "r²SCAN, from the harmonic vibrations at Γ and the Born charges, with those charges from Berry phases, and with the electronic permittivity in HSE06", "program": "dft", "known_error": "In our tests of r²SCAN on 200 measured infrared and Raman lines of 41 crystals, half of the frequencies were within 1.6% and nine in ten within 7%, soft ones worst, but no intensity was compared with a measurement; none of those tests was on a magnet."}, "notes": ["In our tests HSE06's electronic permittivity was 5% below the measured one in MnO, and 7 to 25% below PBEsol+U's in four oxides.", "By symmetry, the optical modes are 3A1g + 2B1g + 4B2g + 6Eg, seen in Raman spectra alone; 5A2u + 8Eu, seen in infrared spectra alone; and 2A1u + 3A2g + 3B1u + B2u, seen in neither.", "Only a few kinds of bond are examined in naming a mode's motion, so it may also stretch others.", "The magnetic order has less symmetry than the atoms, and the modes are averaged over its domains, so any splitting that it causes is left out.", "The lines are at their harmonic, transverse frequencies. Stability away from Γ wasn't calculated. Intensities are areas, averaged over directions and for a mole of the formula as it's written. A relative one has the largest as 100, and is null where symmetry forbids the line. Brackets give the direction of the field that is absorbed. Only the main shares of the kinetic energy are given.", "The remaining notes are on the crystal's structure and ground state.", "r²SCAN leaves the 4f electron of trivalent Ce at the Fermi level, which can make an insulator a metal. A partly filled 4f shell has several states in r²SCAN, and a calculation can end in one that is up to 0.1 eV per atom above the lowest.", "Beside the open 4f shell of trivalent Ce, Eu or Yb, the gap in r²SCAN usually opens at the 4f levels, and was 4 to 8 times too narrow in our tests on five oxides.", "r²SCAN can choose the wrong magnetic order, or give one to a crystal that really has none."], "caution": "The crystal's structure or ground state is in some doubt; see the notes after the results.", "values": {"infrared_active_lines": 13, "strongest_line_cm-1": 133, "its_intensity_km_per_mol": 1694, "total_intensity_km_per_mol": 4555, "highest_polar_longitudinal_frequency_cm-1": 392, "lines": [{"frequency_cm-1": 65, "symmetry": "A2g", "relative_intensity": null, "raman_active": false, "kinetic_energy": "Ba 91%"}, {"frequency_cm-1": 67, "symmetry": "Eg", "relative_intensity": null, "raman_active": true, "kinetic_energy": "Ba 68%, Ce 31%"}, {"frequency_cm-1": 76, "symmetry": "Eg", "relative_intensity": null, "raman_active": true, "kinetic_energy": "Ce 35%, Zn 34%, Ba 22%"}, {"frequency_cm-1": 76, "symmetry": "Eu (⊥ c)", "relative_intensity": 0, "raman_active": false, "kinetic_energy": "Ba 72%, Ce 26%"}, {"frequency_cm-1": 77, "symmetry": "B1g", "relative_intensity": null, "raman_active": true, "kinetic_energy": "Ce 99%"}, {"frequency_cm-1": 78, "symmetry": "A2u (∥ c)", "relative_intensity": 7, "raman_active": false, "kinetic_energy": "Ba 76%"}, {"frequency_cm-1": 88, "symmetry": "B1u", "relative_intensity": null, "raman_active": false, "kinetic_energy": "Ce 99%"}, {"frequency_cm-1": 96, "symmetry": "Eu (⊥ c)", "relative_intensity": 2, "raman_active": false, "kinetic_energy": "Ce 75%"}, {"frequency_cm-1": 103, "symmetry": "A1u", "relative_intensity": null, "raman_active": false, "kinetic_energy": "S 100%"}, {"frequency_cm-1": 117, "symmetry": "A1g", "relative_intensity": null, "raman_active": true, "kinetic_energy": "Ce 99%"}, {"frequency_cm-1": 118, "symmetry": "Eg", "relative_intensity": null, "raman_active": true, "kinetic_energy": "S 53%, Zn 23%, Ce 18%"}, {"frequency_cm-1": 121, "symmetry": "B2g", "relative_intensity": null, "raman_active": true, "kinetic_energy": "Ce 46%, Zn 39%"}, {"frequency_cm-1": 123, "symmetry": "Eu (⊥ c)", "relative_intensity": 9, "raman_active": false, "kinetic_energy": "S 54%, Zn 32%"}, {"frequency_cm-1": 125, "symmetry": "B2u", "relative_intensity": null, "raman_active": false, "kinetic_energy": "S 100%", "motion": "turns ZnS₄ groups"}, {"frequency_cm-1": 125, "symmetry": "A2g", "relative_intensity": null, "raman_active": false, "kinetic_energy": "Ce 67%, S 25%", "motion": "stretches Ce–S"}, {"frequency_cm-1": 133, "symmetry": "Eu (⊥ c)", "relative_intensity": 100, "raman_active": false, "kinetic_energy": "S 78%, Ce 19%", "motion": "stretches Ce–S"}, {"frequency_cm-1": 150, "symmetry": "A2u (∥ c)", "relative_intensity": 18, "raman_active": false, "kinetic_energy": "S 92%", "motion": "stretches Ce–S"}, {"frequency_cm-1": 151, "symmetry": "B1g", "relative_intensity": null, "raman_active": true, "kinetic_energy": "S 99%", "motion": "bends ZnS₄ groups"}, {"frequency_cm-1": 151, "symmetry": "Eg", "relative_intensity": null, "raman_active": true, "kinetic_energy": "S 73%"}, {"frequency_cm-1": 154, "symmetry": "Eu (⊥ c)", "relative_intensity": 9, "raman_active": false, "kinetic_energy": "S 46%, Zn 31%, Ce 23%", "motion": "stretches Ce–S"}, {"frequency_cm-1": 157, "symmetry": "A2g", "relative_intensity": null, "raman_active": false, "kinetic_energy": "S 75%, Ce 23%", "motion": "turns ZnS₄ groups"}, {"frequency_cm-1": 161, "symmetry": "A2u (∥ c)", "relative_intensity": 27, "raman_active": false, "kinetic_energy": "S 78%, Zn 17%"}, {"frequency_cm-1": 167, "symmetry": "B1u", "relative_intensity": null, "raman_active": false, "kinetic_energy": "S 99%", "motion": "bends ZnS₄ groups"}, {"frequency_cm-1": 176, "symmetry": "Eg", "relative_intensity": null, "raman_active": true, "kinetic_energy": "S 77%, Zn 18%", "motion": "bends ZnS₄ groups"}, {"frequency_cm-1": 185, "symmetry": "B2g", "relative_intensity": null, "raman_active": true, "kinetic_energy": "Ce 50%, Zn 29%, S 21%", "motion": "stretches Ce–S"}, {"frequency_cm-1": 187, "symmetry": "A2u (∥ c)", "relative_intensity": 2, "raman_active": false, "kinetic_energy": "Zn 47%, Ce 36%"}, {"frequency_cm-1": 204, "symmetry": "B2g", "relative_intensity": null, "raman_active": true, "kinetic_energy": "S 80%, Zn 17%", "motion": "bends ZnS₄ groups"}, {"frequency_cm-1": 207, "symmetry": "Eu (⊥ c)", "relative_intensity": 27, "raman_active": false, "kinetic_energy": "S 97%", "motion": "stretches Ce–S"}, {"frequency_cm-1": 215, "symmetry": "A1g", "relative_intensity": null, "raman_active": true, "kinetic_energy": "S 100%", "motion": "bends ZnS₄ groups"}, {"frequency_cm-1": 216, "symmetry": "A1u", "relative_intensity": null, "raman_active": false, "kinetic_energy": "S 100%"}, {"frequency_cm-1": 241, "symmetry": "Eu (⊥ c)", "relative_intensity": 1, "raman_active": false, "kinetic_energy": "S 99%", "motion": "stretches Ce–S"}, {"frequency_cm-1": 309, "symmetry": "Eg", "relative_intensity": null, "raman_active": true, "kinetic_energy": "S 88%", "motion": "stretches Zn–S antisymmetrically"}, {"frequency_cm-1": 338, "symmetry": "Eu (⊥ c)", "relative_intensity": 36, "raman_active": false, "kinetic_energy": "S 91%", "motion": "stretches Zn–S antisymmetrically"}, {"frequency_cm-1": 354, "symmetry": "A2u (∥ c)", "relative_intensity": 31, "raman_active": false, "kinetic_energy": "S 82%, Zn 18%", "motion": "stretches Zn–S antisymmetrically"}, {"frequency_cm-1": 365, "symmetry": "B1u", "relative_intensity": null, "raman_active": false, "kinetic_energy": "S 100%", "motion": "stretches Zn–S symmetrically"}, {"frequency_cm-1": 369, "symmetry": "B2g", "relative_intensity": null, "raman_active": true, "kinetic_energy": "S 85%", "motion": "stretches Zn–S antisymmetrically"}, {"frequency_cm-1": 373, "symmetry": "A1g", "relative_intensity": null, "raman_active": true, "kinetic_energy": "S 99%", "motion": "stretches Zn–S symmetrically"}]}, "structure": {"cell": {"a": 7.925, "c": 13.652}, "sites": [["Ba", "4a", 0, 0, 0.25], ["Ce", "8h", 0.1625, 0.6625, 0], ["Zn", "4b", 0, 0.5, 0.25], ["S", "4c", 0, 0, 0], ["S", "16l", 0.15, 0.65, 0.3643]], "relaxed_in": "r²SCAN", "starting_structure": "a measured one from the Crystallography Open Database"}, "ground_state": {"method": "r²SCAN", "program": "dft", "energy_above_hull_meV_per_atom": 3, "magnetic_order": "ferromagnetic", "kind_of_order_is_decided_in_this_method": false}, "notes_on_the_results": {"notes": ["The Born charges, as means over directions and each element's atoms, are 2.88 for Ba, 4.16 for Ce, 2.13 for Zn and −2.67 for S. A line's dipole needn't follow from the mean Born charges, since their principal values run from 3.27 to 4.75 for Ce, from 1.66 to 3.07 for Zn and from −3.45 to −1.75 for S.", "The remaining notes are on the crystal's structure and ground state.", "The magnetic order is undecided, since the lowest states are too close to rank with confidence.", "The gap depends on the order: in r²SCAN and on the same k-points, another state, with opposed spins and no net moment, has a gap that is 0.16 eV wider.", "A distortion to a lower symmetry strains the crystal by up to 0.3% and shifts atoms by up to 0.05 Å, which is averaged out in the structure that is given."]}, "run_times": {"this_property": ["r²SCAN finite-difference Γ-point phonons with their ground state (18 atoms, 96 k-points, spin-polarised): 28 min on 16 vCPUs (AMD EPYC).", "r²SCAN single point with Berry-phase polarisation, 17 runs (18 atoms, 5×5×5 k-mesh, spin-polarised): 4.0 to 8.6 min each on 16 vCPUs (AMD EPYC), summing to 1.8 h.", "HSE06 single point (18 atoms, 3×3×3 k-mesh, spin-polarised): 18 min on 16 vCPUs (AMD EPYC).", "HSE06 DFPT permittivity and Born charges with their ground state (18 atoms, 3×3×3 k-mesh, spin-polarised): 1.8 h on 32 vCPUs (AMD EPYC).", "Together these used 99 vCPU-hours."]}}